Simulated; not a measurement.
{"formula": "C", "space_group": "Fd-3m", "property": "the optical frequencies, with the atoms that move in each", "method": {"name": "lattice dynamics at Γ, starting from the crystal as relaxed in r²SCAN+D4", "program": "our DFT code", "run_in": "r²SCAN+D4", "as_run": ["Our DFT code calculated the vibrations at Γ from displacements in r²SCAN+D4, for the relaxed crystal."], "in_general": "The harmonic frequencies at the zone centre of the primitive cell are calculated in the ground state's own method and magnetic order, for a metal or an insulator. They leave out the longitudinal shift, anharmonicity and the rest of the zone, so they can't show that a crystal is stable. Against 15 or more crystals' measurements, r²SCAN's and HSE06's highest frequency was typically 2 or 3% off, more if soft. Our DFT code gives the force constants, or VASP the forces on displaced atoms, from which our own scripts take them. The scripts impose the crystal's symmetry and the acoustic sum rule, and find the modes."}, "notes": ["Our DFT code calculated the vibrations at Γ from displacements in r²SCAN+D4, for the relaxed crystal."], "values": {"lowest_optical_vibration_at_Γ_in_cm⁻¹": 1330, "highest_vibration_at_Γ_without_the_longitudinal_shift_in_cm⁻¹": 1330}, "structure": {"origin_choice": 2, "cell": {"a": 3.555}, "sites": [["C", "8a", 0.125, 0.125, 0.125]], "relaxed_in": "r²SCAN+D4", "starting_structure": "a measured one from the Crystallography Open Database"}, "notes_on_the_results": {"notes": ["Optical vibrations at Γ in cm⁻¹: 1330 (×3).", "The root mean square of all the frequencies at Γ, with the three acoustic ones as zero, is 941 cm⁻¹."]}, "run_times": {"this_calculation": ["Our DFT code, r²SCAN+D4 finite-difference Γ-point phonons with their ground state (2 atoms, 9×9×9 k-mesh): 2 s on 4 vCPUs (Intel Xeon)."]}}